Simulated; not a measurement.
{"formula": "Y2SeS", "space_group": "R-3m", "property": "electric field gradients and quadrupole couplings", "method": {"name": "r²SCAN", "program": "dft", "known_error": "In our tests on 74 crystals, 83 quadrupole couplings of various elements lay typically 10% from the measured ones, and within 25% four times in five, though small ones can be far off."}, "notes": ["The gradients are for atoms at rest. Vzz is the tensor's principal value of largest size. A coupling is the size of eQVzz/h, for the isotope's tabulated quadrupole moment Q (Stone, IAEA, INDC(NDS)-0833, 2021)."], "caution": "Some of these results are doubtful; see the notes after them.", "values": {"sites": {"Y": {"Vzz_1e21_V_per_m2": 0.21, "asymmetry": 0.0}, "Se": {"Vzz_1e21_V_per_m2": 1.74, "asymmetry": 0.0}, "S": {"Vzz_1e21_V_per_m2": -0.3, "asymmetry": 0.0, "Vzz_axis": "along c", "isotope": "33S", "quadrupole_coupling_size_MHz": 0.5, "highest_NQR_line_MHz": 0.25}}}, "structure": {"cell": {"a": 3.979, "c": 19.748}, "sites": [["Y", "6c", 0, 0, 0.2408], ["Se", "3a", 0, 0, 0], ["S", "3b", 0, 0, 0.5]], "relaxed_in": "r²SCAN", "starting_structure": "a calculated one from the Alexandria database"}, "ground_state": {"method": "r²SCAN", "program": "dft", "energy_above_hull_meV_per_atom": 0, "magnetic_order": "none"}, "notes_on_the_results": {"notes": ["By Löwdin's projections, S's p orbital along the axis of Vzz holds 1.57 electrons, and the two across it 1.55 each on average. These counts move charge from anions to cations, so they compare only between sites with like neighbours, and to about 0.03 electron. In our tests an imbalance of under 0.2 electron followed the gradient poorly.", "At Y and Se, a coarser mesh of k-points may change the gradient by up to a quarter, or by 0.04 × 10²¹ V/m² where it is small.", "The remaining notes are on the crystal's structure and ground state.", "Learned potentials relaxed some other structures of this formula and put them higher, and DFT didn't calculate them, so one may still be lower."]}, "run_times": {"this_property": ["r²SCAN single point with electric field gradients, 2 runs (4 atoms): 9 s (5,324 k-points) and 14 s (10,976 k-points) on 16 vCPUs (AMD EPYC).", "r²SCAN single point (4 atoms, 2,704 k-points): 19 s on 4 vCPUs (AMD EPYC).", "Together these used 7.4 vCPU-minutes."]}}